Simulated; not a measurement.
{"subject": "A step of wet etching: the Ga–N bond of Ga(OH)F(H₂O)–NHGa(OH)₂(H₂O), attacked in water by HF₂⁻, with 3 further water molecules", "context": "The cluster is a free molecule that stands for one site of GaN, with no lattice to hold it. A metal starts with at most four neighbours here, fewer than it has in many solids, and so may react far more easily than its film. Its levels include its uptake of water, which is taken to be fast, so they aren't like for like with a nonmetal's. It can take up only the case's own few waters, which it shares with any second metal, so it may still have too few. The etchant is met in buffered and dilute HF. Clusters and etchants are crossed systematically, so this needn't be a workable etch, and one step's rate isn't a film's etch rate.", "cluster_smiles": "[OH][Ga]([OH])(<-[OH2])[NH:2][Ga:1]([OH])(<-[OH2])[F]", "etchant_smiles": "[F-:3].F", "numbered_atoms": "1 is the centre, 2 leaves it, and 3 or an atom like it attacks. Protons on N, O, S and halogens are free to move, so the names are of the starting forms.", "total_charge": -1, "method": {"search": "A learned potential (OrbMol-v2), with a correction for the solvent that we fitted to DFT, searched at random for the complexes, intermediates and saddles, with protons passing directly or by way of the other molecules. It kept only paths on which the named etchant breaks the named bond, though a water may bind the centre too, and which leave the cluster's other bonds whole. So an attack by another of the molecules, on another bond or on a capping group may be faster. It also left out structures with a further bridge to a metal, which can be much lower. Most of that search ran on a quicker network that we taught to copy the potential, which then refined the lowest. A second search tried more of the waters on each metal, and other ways of sharing them and their protons, at the minima and saddles of the likelier paths, and a third did so again at those that then seemed to decide the barrier. DFT converged those that seemed clearly lower, and ωB97M-V chose among them. B3LYP-D4 binds each of a metal's ligands about 10 kJ/mol more weakly than ωB97M-V. That, and its liking for H₃O⁺, were then allowed for in choosing those forms, the paths and the side wells. All structures are closed shells, so no path by way of radicals, or of the solid's own electrons and holes, was searched.", "structures_and_vibrations": "B3LYP-D4 in PySCF, in a C-PCM continuum of water with SMD's radii (but at least 2 Å for metals), then converged the lowest candidates, followed each saddle downhill to both its ends by relaxations in short steps, and gave the vibrations, by differences of its forces. Its basis is def2-SVP on H to F, and def2-TZVP on heavier atoms without the main groups' f functions, with diffuse functions on N, chalcogens and halogens. Every structure, vibration and energy here is from DFT or beyond. ", "energies": "Final energies are single points by PySCF, in the def2-TZVPD basis with density fitting, in SMD's continuum of water at 25 °C, with SMD18's radii for Br and I and at least 2 Å for each metal. Elements past Kr have def2's scalar-relativistic core potentials, and there is no other relativity, no spin–orbit coupling and no counterpoise correction. The second continuum is C-PCM, with 1.2 times the van der Waals radii (1.32 Å for H, and at least 2.4 Å for metals) and no surface tensions. The values in a vacuum are on the same structures. There most ions with two or more negative charges don't bind their last electrons, which only the basis holds in. CCSD(T) is a composite estimate of its basis limit in a vacuum, with ωB97M-V's solvation energy added: Hartree–Fock in quadruple zeta, MP2's correlation extrapolated from triple and quadruple zeta (both by PySCF), and Psi4's DLPNO-CCSD(T) less its local MP2 in triple zeta, with its normal cut-offs, but for a tight one on pairs and looser ones on triples. The bases are jun-cc-pV(n+d)Z for H, B to F and Al to Cl, cc-pwCVnZ for the d block, and aug-cc-pwCVnZ less its highest diffuse shell for the heavier p block, with core potentials from Cu on. The d block's outer cores and the heavier p block's d shells are correlated, and other cores are frozen. On 14 small reactions of ours, the local approximation was 0.014 eV (0.6% of their mean size) from canonical CCSD(T) on average, and at most 0.04 eV (3%), and bound every complex a little too weakly.", "charges_and_bond_orders": "Charges, Wiberg's bond orders (both in intrinsic atomic orbitals) and frontier levels are ωB97M-V's in SMD. Atoms are numbered by their lines in that point's own structure, and angles are in degrees.", "free_energies": "A free energy adds to each method's energy the zero-point and thermal terms of a rigid rotor and harmonic oscillator, with Grimme's free-rotor entropy for soft modes, at 1 mol/L. Each state is the lowest arrangement that was found for it, with no symmetry number or entropy of conformers, so values are for one bond. Changes of conformer and of hydrogen bonds, the moves of protons away from an intermediate's centre or within the reactants' and products' complexes, and a metal's uptake of water are all taken to be fast.", "barriers_and_rates": "The barrier is the largest rise in free energy along the path, from the separate reactants, their complex, or any intermediate that is reached before that rise's top. B3LYP-D4, with estimated thermal terms, judges which minima off the path are so reached. But where such a minimum seemed deep enough to raise the barrier, and its way in lay within about 30 kJ/mol of that top, ωB97M-V at 25 °C settles it for all methods. Every method's barrier is along the path that is lowest by ωB97M-V, which needn't be its own lowest. Rates are Eyring's, with no tunnelling or recrossing. The continuum is that of pure water at 25 °C at every temperature, which is a rough stand-in for a hot or concentrated bath, and its own entropy is counted in the energy. Bringing molecules together costs a gas's entropy here, so a barrier from the separate reactants probably grows too fast with temperature, by roughly 15 kJ/mol in 100 K, and these rates give no reliable activation energy."}, "known_errors": "These calculations missed their check against measurements, in every method. On 31 measured rates of molecules in water, ωB97M-V's barriers are 13 kJ/mol (17%) off on average, which is over a hundredfold in rate. It orders 49 of 53 clearly different pairs of molecules' rates rightly, but its differences are about as far off as the measured ones are large. Against 19 etch rates of Si, Ge and their compounds, each taken as one site's barrier, it's 27 kJ/mol (30%) off, and orders only 16 of 21 clear pairs rightly, so it doesn't predict selectivities. Its 22 activation energies are 30 kJ/mol (51%) too low on average. No molecule tested an oxidation, fluoride's attack on Si, or any bond of Si or Ge but Si–O, and nothing tested HfO₂, ZrO₂, a low-k film or any III–V compound but AlN. For metals, ωB97M-V's barriers are 15 kJ/mol (29%) too low on average for eight exchanges on dissolved Al and Ga. Against nine etch rates of metals' oxides they are 44 (54%) too low, and order only 8 of 14 clear pairs rightly. In our own tests, three new searches in place of the one, with an earlier and less thorough way of following them up, moved 102 barriers by 4 kJ/mol (6%) on average, 13 of them by over 10, and by at most 26. Converging and vibrating the structures again in a triple-zeta basis on every atom moved 21 smaller cases' barriers by 1.2 kJ/mol (1.4%) on average, and by at most 4. The forces leave out the grid's response. Adding it, on a finer grid, moved 34 structures' free energies by 0.3 kJ/mol on average (0.4% of a typical barrier), and by at most 3.", "separate_reactants": {"about": "The zero of every level is the cluster alone at 1 mol/L, and the etchant together with its waters at 1 mol/L, each in the continuum. The cluster's form has NH₂(Ga)(Ga) and OH(Ga) in place of the named form's NH(Ga)(Ga) and OH₂(Ga), since none was found that is clearly lower by ωB97M-V. Its metal has taken up no more water there, so the other levels include any that it then binds. The etchant's waters are arranged as in a further search, for forms with fewer hydrogen bonds, whose softer vibrations lower the free energy. ", "cluster": {"centre": "Ga6", "centre's_charge": 1.42, "centre's_neighbours": [{"atoms": "Ga6–N5", "group": "NH₂(Ga), which leaves", "length_ang": 1.97, "bond_order": 0.52, "charge": -0.96, "hydrogen_bonds_accepted": 0}, {"atoms": "Ga6–O7", "group": "OH", "length_ang": 1.871, "bond_order": 0.59, "charge": -0.86, "hydrogen_bonds_accepted": 1, "angle_from_the_leaving_atom": 103}, {"atoms": "Ga6–O8", "group": "OH", "length_ang": 1.834, "bond_order": 0.71, "charge": -0.94, "hydrogen_bonds_accepted": 0, "angle_from_the_leaving_atom": 114}, {"atoms": "Ga6–F9", "group": "F", "length_ang": 1.825, "bond_order": 0.57, "charge": -0.64, "hydrogen_bonds_accepted": 0, "angle_from_the_leaving_atom": 108}], "highest_filled_eV": -10.938, "lowest_empty_eV": 0.304, "imaginary_modes_counted_as_real_per_cm": ["13i"]}, "etchant_with_its_waters": {"molecules": "HF₂⁻ + 3 H₂O", "highest_filled_eV": -11.33, "imaginary_modes_counted_as_real_per_cm": ["52i"]}}, "mechanism": "binding first: the metal takes a new group, beside its waters or in place of one, and the bond breaks afterwards", "lowest_path_found": [{"point": "the reactants' complex", "molecules": "Ga₂H₈NO₅F + HF₂⁻ + 3 H₂O", "free_energy_at_25_C_kJ_per_mol": {"ωB97M-V": 15.7, "PBE0-D3(BJ)": 5.6, "r²SCAN-D4": -1.5, "LC-ωPBE-D3(BJ)": 18.8, "ωB97M-V in C-PCM": 4.0}, "energy_without_thermal_terms_by_ωB97M-V_kJ_per_mol": -77.4, "centre": "Ga6", "centre's_charge": 1.39, "centre's_neighbours": [{"atoms": "Ga6–N5", "group": "NH₂(Ga), which leaves", "length_ang": 1.964, "bond_order": 0.52, "charge": -0.96, "hydrogen_bonds_accepted": 0}, {"atoms": "Ga6–O7", "group": "OH", "length_ang": 1.843, "bond_order": 0.67, "charge": -0.9, "hydrogen_bonds_accepted": 1, "angle_from_the_leaving_atom": 112}, {"atoms": "Ga6–O8", "group": "OH", "length_ang": 1.851, "bond_order": 0.65, "charge": -0.88, "hydrogen_bonds_accepted": 1, "angle_from_the_leaving_atom": 114}, {"atoms": "Ga6–F9", "group": "F", "length_ang": 1.84, "bond_order": 0.56, "charge": -0.65, "hydrogen_bonds_accepted": 0, "angle_from_the_leaving_atom": 104}]}, {"point": "saddle 1", "what": "Between the two ends of its descents, Ga6–F11 forms.", "unstable_mode_per_cm": "58i", "that_mode_mostly_changes": ["Ga6–F11"], "free_energy_at_25_C_kJ_per_mol": {"ωB97M-V": 21.7, "PBE0-D3(BJ)": 17.9, "r²SCAN-D4": 6.0, "LC-ωPBE-D3(BJ)": 29.6, "ωB97M-V in C-PCM": 14.3}, "energy_without_thermal_terms_by_ωB97M-V_kJ_per_mol": -71.0, "centre": "Ga6", "centre's_charge": 1.36, "centre's_neighbours": [{"atoms": "Ga6–N5", "group": "NH₂(Ga), which leaves", "length_ang": 1.965, "bond_order": 0.51, "charge": -0.96, "hydrogen_bonds_accepted": 0}, {"atoms": "Ga6–O7", "group": "OH", "length_ang": 1.853, "bond_order": 0.64, "charge": -0.89, "hydrogen_bonds_accepted": 1, "angle_from_the_leaving_atom": 120}, {"atoms": "Ga6–O8", "group": "OH", "length_ang": 1.843, "bond_order": 0.71, "charge": -0.94, "hydrogen_bonds_accepted": 0, "angle_from_the_leaving_atom": 112}, {"atoms": "Ga6–F9", "group": "F", "length_ang": 1.867, "bond_order": 0.5, "charge": -0.61, "hydrogen_bonds_accepted": 1, "angle_from_the_leaving_atom": 101}, {"atoms": "Ga6–F11", "group": "F", "length_ang": 2.706, "bond_order": 0.1, "charge": -0.63, "hydrogen_bonds_accepted": 2, "angle_from_the_leaving_atom": 74}]}, {"point": "intermediate 1", "what": "an intermediate with the bond whole, and a new group other than water on the metal", "molecules": "Ga₂H₁₁NO₆F₂ + F⁻ + 2 H₂O", "free_energy_at_25_C_kJ_per_mol": {"ωB97M-V": -20.8, "PBE0-D3(BJ)": -8.8, "r²SCAN-D4": -34.0, "LC-ωPBE-D3(BJ)": -5.1, "ωB97M-V in C-PCM": -35.6}, "energy_without_thermal_terms_by_ωB97M-V_kJ_per_mol": -127.7, "centre": "Ga6", "centre's_charge": 1.33, "centre's_neighbours": [{"atoms": "Ga6–N5", "group": "NH₂(Ga), which leaves", "length_ang": 2.027, "bond_order": 0.48, "charge": -0.95, "hydrogen_bonds_accepted": 0}, {"atoms": "Ga6–O7", "group": "OH₂", "length_ang": 2.067, "bond_order": 0.36, "charge": -0.72, "hydrogen_bonds_accepted": 0, "angle_from_the_leaving_atom": 95}, {"atoms": "Ga6–O8", "group": "OH₂", "length_ang": 2.075, "bond_order": 0.36, "charge": -0.73, "hydrogen_bonds_accepted": 0, "angle_from_the_leaving_atom": 88}, {"atoms": "Ga6–F9", "group": "F", "length_ang": 1.886, "bond_order": 0.5, "charge": -0.68, "hydrogen_bonds_accepted": 0, "angle_from_the_leaving_atom": 96}, {"atoms": "Ga6–F10", "group": "F", "length_ang": 1.903, "bond_order": 0.46, "charge": -0.65, "hydrogen_bonds_accepted": 1, "angle_from_the_leaving_atom": 94}, {"atoms": "Ga6–O12", "group": "OH₂", "length_ang": 2.08, "bond_order": 0.35, "charge": -0.71, "hydrogen_bonds_accepted": 0, "angle_from_the_leaving_atom": 174}]}, {"point": "saddle 2", "what": "Between the two ends of its descents, Ga6–F10 forms.", "unstable_mode_per_cm": "82i", "that_mode_mostly_changes": ["Ga6–F10"], "free_energy_at_25_C_kJ_per_mol": {"ωB97M-V": 4.3, "PBE0-D3(BJ)": 11.2, "r²SCAN-D4": -9.1, "LC-ωPBE-D3(BJ)": 18.8, "ωB97M-V in C-PCM": -5.9}, "energy_without_thermal_terms_by_ωB97M-V_kJ_per_mol": -102.0, "centre": "Ga6", "centre's_charge": 1.4, "centre's_neighbours": [{"atoms": "Ga6–N5", "group": "NH₂(Ga), which leaves", "length_ang": 1.945, "bond_order": 0.55, "charge": -0.95, "hydrogen_bonds_accepted": 0}, {"atoms": "Ga6–O7", "group": "OH", "length_ang": 1.833, "bond_order": 0.68, "charge": -0.9, "hydrogen_bonds_accepted": 1, "angle_from_the_leaving_atom": 124}, {"atoms": "Ga6–F9", "group": "F", "length_ang": 1.837, "bond_order": 0.55, "charge": -0.62, "hydrogen_bonds_accepted": 1, "angle_from_the_leaving_atom": 109}, {"atoms": "Ga6–F10", "group": "F", "length_ang": 2.733, "bond_order": 0.1, "charge": -0.67, "hydrogen_bonds_accepted": 3, "angle_from_the_leaving_atom": 79}, {"atoms": "Ga6–F11", "group": "F", "length_ang": 1.857, "bond_order": 0.52, "charge": -0.62, "hydrogen_bonds_accepted": 1, "angle_from_the_leaving_atom": 103}]}, {"point": "intermediate 2", "what": "an intermediate with the bond whole, and a new group other than water on the metal", "molecules": "Ga₂H₉NO₅F₃⁻ + 3 H₂O", "free_energy_at_25_C_kJ_per_mol": {"ωB97M-V": -29.0, "PBE0-D3(BJ)": -13.6, "r²SCAN-D4": -40.1, "LC-ωPBE-D3(BJ)": -9.5, "ωB97M-V in C-PCM": -43.3}, "energy_without_thermal_terms_by_ωB97M-V_kJ_per_mol": -138.4, "centre": "Ga6", "centre's_charge": 1.34, "centre's_neighbours": [{"atoms": "Ga6–N5", "group": "NH₂(Ga), which leaves", "length_ang": 2.031, "bond_order": 0.46, "charge": -0.94, "hydrogen_bonds_accepted": 0}, {"atoms": "Ga6–O7", "group": "OH₂", "length_ang": 2.101, "bond_order": 0.33, "charge": -0.71, "hydrogen_bonds_accepted": 0, "angle_from_the_leaving_atom": 88}, {"atoms": "Ga6–O8", "group": "OH₂", "length_ang": 2.114, "bond_order": 0.33, "charge": -0.72, "hydrogen_bonds_accepted": 0, "angle_from_the_leaving_atom": 92}, {"atoms": "Ga6–F9", "group": "F", "length_ang": 1.929, "bond_order": 0.44, "charge": -0.64, "hydrogen_bonds_accepted": 1, "angle_from_the_leaving_atom": 90}, {"atoms": "Ga6–F10", "group": "F", "length_ang": 1.916, "bond_order": 0.45, "charge": -0.66, "hydrogen_bonds_accepted": 1, "angle_from_the_leaving_atom": 91}, {"atoms": "Ga6–F11", "group": "F", "length_ang": 1.877, "bond_order": 0.51, "charge": -0.68, "hydrogen_bonds_accepted": 0, "angle_from_the_leaving_atom": 174}]}, {"point": "saddle 3", "what": "Between the two ends of its descents, Ga6–N5 breaks and H21 moves from O8 to N5.", "unstable_mode_per_cm": "186i", "that_mode_mostly_changes": ["N5–H21", "N5–Ga6"], "free_energy_at_25_C_kJ_per_mol": {"ωB97M-V": 38.4, "PBE0-D3(BJ)": 48.8, "r²SCAN-D4": 25.5, "LC-ωPBE-D3(BJ)": 57.2, "ωB97M-V in C-PCM": 21.7}, "energy_without_thermal_terms_by_ωB97M-V_kJ_per_mol": -62.5, "centre": "Ga6", "centre's_charge": 1.4, "centre's_neighbours": [{"atoms": "Ga6–N5", "group": "NH₂(Ga), which leaves", "length_ang": 2.829, "bond_order": 0.12, "charge": -0.99, "hydrogen_bonds_accepted": 1}, {"atoms": "Ga6–O7", "group": "OH₂", "length_ang": 2.002, "bond_order": 0.41, "charge": -0.72, "hydrogen_bonds_accepted": 0, "angle_from_the_leaving_atom": 84}, {"atoms": "Ga6–O8", "group": "OH₂", "length_ang": 2.015, "bond_order": 0.38, "charge": -0.71, "hydrogen_bonds_accepted": 0, "angle_from_the_leaving_atom": 67}, {"atoms": "Ga6–F9", "group": "F", "length_ang": 1.872, "bond_order": 0.49, "charge": -0.63, "hydrogen_bonds_accepted": 1, "angle_from_the_leaving_atom": 88}, {"atoms": "Ga6–F10", "group": "F", "length_ang": 1.841, "bond_order": 0.54, "charge": -0.66, "hydrogen_bonds_accepted": 0, "angle_from_the_leaving_atom": 168}, {"atoms": "Ga6–F11", "group": "F", "length_ang": 1.859, "bond_order": 0.52, "charge": -0.67, "hydrogen_bonds_accepted": 0, "angle_from_the_leaving_atom": 82}], "other_changing_bonds": [{"atoms": "N5–H21", "length_ang": 1.894, "bond_order": 0.07}]}, {"point": "the products' complex", "molecules": "GaH₃O₂F₃⁻ + GaH₆NO₃ + 3 H₂O", "free_energy_at_25_C_kJ_per_mol": {"ωB97M-V": -36.7, "PBE0-D3(BJ)": -28.1, "r²SCAN-D4": -49.9, "LC-ωPBE-D3(BJ)": -21.0, "ωB97M-V in C-PCM": -50.0}, "energy_without_thermal_terms_by_ωB97M-V_kJ_per_mol": -138.0, "centre": "Ga6", "centre's_charge": 1.4, "centre's_neighbours": [{"atoms": "Ga6–N5", "group": "NH₃(Ga), which leaves", "length_ang": 3.939, "bond_order": 0, "charge": -0.8, "hydrogen_bonds_accepted": 0}, {"atoms": "Ga6–O7", "group": "OH₂", "length_ang": 2.065, "bond_order": 0.36, "charge": -0.72, "hydrogen_bonds_accepted": 0}, {"atoms": "Ga6–O8", "group": "OH", "length_ang": 1.877, "bond_order": 0.59, "charge": -0.87, "hydrogen_bonds_accepted": 2}, {"atoms": "Ga6–F9", "group": "F", "length_ang": 1.854, "bond_order": 0.52, "charge": -0.61, "hydrogen_bonds_accepted": 1}, {"atoms": "Ga6–F10", "group": "F", "length_ang": 1.857, "bond_order": 0.51, "charge": -0.62, "hydrogen_bonds_accepted": 1}, {"atoms": "Ga6–F11", "group": "F", "length_ang": 1.903, "bond_order": 0.47, "charge": -0.65, "hydrogen_bonds_accepted": 1}]}], "barrier": {"at_25_C_kJ_per_mol": {"ωB97M-V": 67.4, "PBE0-D3(BJ)": 62.4, "r²SCAN-D4": 65.6, "LC-ωPBE-D3(BJ)": 66.8, "ωB97M-V in C-PCM": 65.0}, "range_over_the_methods_kJ_per_mol": 5.0, "that_range_as_percent_of_ωB97M-V's_barrier": 7, "by_ωB97M-V_it_runs": "from intermediate 2 to saddle 3", "its_parts_by_ωB97M-V_kJ_per_mol": {"energy_in_a_vacuum": 91.1, "the_continuum": -15.2, "zero_point_energy": -7.7, "thermal_enthalpy": -0.1, "minus_T_times_entropy": -0.7}, "the_same_rise_by_the_structures'_B3LYP-D4_kJ_per_mol": 61.7}, "rates": [{"celsius": 25, "barrier_by_ωB97M-V_kJ_per_mol": 67.4, "log10_of_the_rate_per_second_with_1_mol_per_L_of_etchant": {"ωB97M-V": 1.0, "PBE0-D3(BJ)": 1.9, "r²SCAN-D4": 1.3, "LC-ωPBE-D3(BJ)": 1.1, "ωB97M-V in C-PCM": 1.4}}, {"celsius": 80, "barrier_by_ωB97M-V_kJ_per_mol": 67.6, "log10_of_the_rate_per_second_with_1_mol_per_L_of_etchant": {"ωB97M-V": 2.9, "PBE0-D3(BJ)": 3.5, "r²SCAN-D4": 3.1, "LC-ωPBE-D3(BJ)": 2.3, "ωB97M-V in C-PCM": 3.2}}], "another_path": {"mechanism": "binding first: the metal takes a new group, beside its waters or in place of one, and the bond breaks afterwards", "points": ["the reactants' complex", "saddle 1", "intermediate 1", {"point": "saddle 4", "what": "Between the two ends of its descents, Ga6–N5 breaks.", "unstable_mode_per_cm": "130i", "that_mode_mostly_changes": ["N5–Ga6"], "free_energy_at_25_C_kJ_per_mol": {"ωB97M-V": 46.5, "PBE0-D3(BJ)": 43.0, "r²SCAN-D4": 29.0, "LC-ωPBE-D3(BJ)": 57.4, "ωB97M-V in C-PCM": 26.3}, "energy_without_thermal_terms_by_ωB97M-V_kJ_per_mol": -51.2, "centre": "Ga6", "centre's_charge": 1.39, "centre's_neighbours": [{"atoms": "Ga6–N5", "group": "NH₂(Ga), which leaves", "length_ang": 2.881, "bond_order": 0.12, "charge": -0.98, "hydrogen_bonds_accepted": 0}, {"atoms": "Ga6–O7", "group": "OH", "length_ang": 1.855, "bond_order": 0.62, "charge": -0.88, "hydrogen_bonds_accepted": 1, "angle_from_the_leaving_atom": 85}, {"atoms": "Ga6–O8", "group": "OH", "length_ang": 1.852, "bond_order": 0.63, "charge": -0.9, "hydrogen_bonds_accepted": 1, "angle_from_the_leaving_atom": 75}, {"atoms": "Ga6–F9", "group": "F", "length_ang": 1.857, "bond_order": 0.53, "charge": -0.67, "hydrogen_bonds_accepted": 0, "angle_from_the_leaving_atom": 172}, {"atoms": "Ga6–F10", "group": "F", "length_ang": 1.829, "bond_order": 0.56, "charge": -0.65, "hydrogen_bonds_accepted": 0, "angle_from_the_leaving_atom": 78}]}, "the products' complex"], "barrier_at_25_C_kJ_per_mol": {"ωB97M-V": 75.6, "PBE0-D3(BJ)": 56.6, "r²SCAN-D4": 69.1, "LC-ωPBE-D3(BJ)": 67.0, "ωB97M-V in C-PCM": 69.6}}, "net_reaction": {"about": "That bond's reaction with the neutral reagent, between separate molecules in the continuum with no explicit water, each at 1 mol/L but for water, which is pure. The form of [OH][Ga]([OH])(<-[OH2])[NH][Ga]([OH])(<-[OH2])[F] that is used has NH₂(Ga)(Ga) and OH(Ga) in place of the named form's NH(Ga)(Ga) and OH₂(Ga), since none was found that is clearly lower by ωB97M-V. The form of [NH2][Ga]([OH])([OH])<-[OH2] that is used has NH₃(Ga) and OH(Ga) in place of the named form's NH₂(Ga) and OH₂(Ga), since none was found that is clearly lower by ωB97M-V. Against eight measured equilibria, ωB97M-V's net reactions are 28 kJ/mol (109%) too favourable for the four in which HF replaces a borate's OH, and 6 (47%) off on average for the rest. Against the NBS tables (Wagman et al., J. Phys. Chem. Ref. Data 11, Suppl. 2, 1982), ωB97M-V in SMD hydrates a lone HF 14 kJ/mol (43%) too weakly, and a water 4 kJ/mol (16%) too strongly, which by itself makes the side with HF too high.", "smiles": "F + [OH][Ga]([OH])(<-[OH2])[NH][Ga]([OH])(<-[OH2])[F] >> [NH2][Ga]([OH])([OH])<-[OH2] + [OH][Ga](<-[OH2])([F])[F]", "free_energy_at_25_C_kJ_per_mol": {"ωB97M-V": -39.4, "PBE0-D3(BJ)": -31.8, "r²SCAN-D4": -38.1, "LC-ωPBE-D3(BJ)": -36.3, "CCSD(T)": -38.4, "ωB97M-V in C-PCM": -31.4}, "energy_without_thermal_terms_by_ωB97M-V_kJ_per_mol": -25.8}, "starts_in_the_search": 10186, "series": ["M(OH)F(H₂O)–NHM(OH)₂(H₂O), in which what changes is the element M", "Ga(OH)F(H₂O)–NHGa(OH)₂(H₂O) with each etchant"], "structures_ang": {"the separate cluster": ["O -1.006 2.679 -1.173", "Ga -0.917 1.040 -0.368", "O -2.308 0.341 0.593", "O -0.546 -0.262 -1.807", "N 0.690 0.874 0.736", "Ga 1.418 -0.942 0.970", "O 1.210 -1.701 -0.728", "O 0.675 -1.863 2.370", "F 3.200 -0.784 1.328", "H -1.899 2.882 -1.491", "H -3.154 0.422 0.128", "H -0.225 0.135 -2.634", "H 0.174 -0.942 -1.479", "H 1.424 1.472 0.338", "H 1.056 -2.658 -0.704", "H 0.492 1.266 1.664", "H -0.283 -1.960 2.257"], "the reactants' complex": ["O 0.664 -1.014 -3.132", "Ga -0.390 -0.694 -1.665", "O -2.122 -1.336 -1.606", "O -0.584 1.225 -1.517", "N 0.544 -1.382 -0.100", "Ga 1.796 -0.220 0.869", "O 0.912 0.927 2.008", "O 2.905 0.763 -0.240", "F 2.836 -1.383 1.844", "F -0.240 -0.801 3.838", "F -1.147 -2.098 2.177", "O 1.685 2.434 -1.884", "O -2.942 -0.560 0.908", "O -1.404 1.723 0.862", "H 0.278 -0.651 -3.943", "H -2.658 -1.024 -2.350", "H -0.933 1.500 -0.591", "H 0.271 1.746 -1.683", "H -0.138 -1.710 0.606", "H -0.668 -1.427 3.062", "H -2.348 -1.151 1.429", "H 3.481 0.191 -0.770", "H 0.552 0.410 2.759", "H 2.205 1.852 -1.255", "H 1.713 3.324 -1.500", "H 1.062 -2.218 -0.394", "H -2.763 -0.828 -0.027", "H -0.565 1.463 1.334", "H -2.004 0.940 0.961"], "saddle 1": ["O 0.458 -1.246 -3.236", "Ga -0.468 -0.644 -1.772", "O -2.266 -1.032 -1.579", "O -0.544 1.278 -1.866", "N 0.522 -1.233 -0.195", "Ga 1.493 -0.038 1.026", "O 0.667 1.476 1.702", "O 2.572 -0.986 2.182", "F 2.749 0.723 -0.128", "F 0.572 -2.408 3.768", "F -0.626 -0.967 2.428", "O 1.851 2.302 -2.044", "O -2.784 -0.182 0.997", "O -1.522 2.177 0.318", "H 0.013 -1.019 -4.066", "H -2.447 -1.976 -1.702", "H -0.971 1.697 -1.029", "H 0.364 1.708 -1.986", "H -0.137 -1.731 0.414", "H -0.016 -1.764 3.172", "H -2.037 -0.527 1.536", "H 2.048 -1.537 2.789", "H 0.178 1.195 2.492", "H 2.281 1.733 -1.359", "H 2.288 2.076 -2.880", "H 1.200 -1.937 -0.509", "H -2.652 -0.569 0.097", "H -0.691 2.014 0.846", "H -2.097 1.416 0.582"], "intermediate 1": ["O 1.123 3.254 -2.197", "Ga 0.678 1.669 -1.366", "O 0.016 0.318 -2.488", "O 2.172 1.012 -0.451", "N -0.751 1.712 -0.034", "Ga -1.043 0.032 1.061", "O -0.358 -1.263 -0.397", "O 0.910 0.224 1.739", "F -1.682 0.923 2.595", "F -2.786 -0.293 0.371", "F 1.309 -2.135 2.717", "O -1.114 -1.718 2.185", "O 1.787 -2.736 0.242", "O -2.782 0.159 -2.326", "H 0.471 -1.778 -0.186", "H 0.586 0.089 -3.235", "H 2.864 1.680 -0.336", "H -0.575 2.470 0.631", "H -1.637 1.948 -0.490", "H 0.376 3.618 -2.696", "H 1.522 0.467 0.982", "H -0.204 -0.823 -1.280", "H 1.231 -0.631 2.142", "H -0.175 -1.989 2.469", "H -1.601 -1.540 3.006", "H 2.608 -2.298 -0.029", "H 1.711 -2.571 1.223", "H -2.840 -0.026 -1.363", "H -1.816 0.229 -2.491"], "saddle 2": ["O 1.994 -1.253 0.401", "Ga 1.396 -0.024 -0.865", "O 1.984 1.546 0.374", "O 2.523 0.600 -2.197", "N -0.457 0.697 -0.899", "Ga -1.741 0.371 0.526", "O -1.311 -0.338 2.161", "O 0.054 -2.661 1.630", "F -2.894 1.799 0.616", "F 0.050 1.976 1.824", "F -2.857 -0.911 -0.222", "O -1.127 3.978 0.575", "O 0.693 -1.624 -2.049", "O -1.171 -2.969 -0.787", "H -0.676 0.308 2.525", "H 2.184 2.358 -0.117", "H 2.411 0.097 -3.017", "H -0.372 1.715 -0.989", "H -0.897 0.382 -1.770", "H 1.396 -2.249 -2.289", "H -0.489 -1.888 1.924", "H 2.485 -0.796 1.099", "H 0.829 -2.211 1.198", "H 1.209 1.774 1.022", "H -1.949 3.481 0.414", "H -0.026 -2.175 -1.596", "H -0.598 3.309 1.079", "H -0.755 -2.982 0.116", "H -1.891 -2.309 -0.686"], "intermediate 2": ["O 2.523 0.206 0.033", "Ga 1.126 1.123 -0.822", "O 1.262 2.900 -0.287", "O 1.079 0.677 -2.629", "N -0.625 0.607 -0.148", "Ga -0.829 -0.622 1.456", "O 0.222 -2.096 0.390", "O 1.071 -0.070 2.201", "F -2.521 -1.242 0.766", "F -1.558 0.810 2.499", "F -0.909 -1.876 2.850", "O -2.693 -1.701 -1.833", "O 0.471 2.652 2.418", "O 0.035 -1.879 -2.248", "H 0.185 -2.046 -0.616", "H 2.165 3.243 -0.352", "H 1.956 0.700 -3.041", "H -1.133 1.460 0.101", "H -1.158 0.192 -0.916", "H -0.068 -2.989 0.634", "H 1.022 0.882 2.457", "H 2.719 -0.632 -0.412", "H 1.739 -0.078 1.449", "H -3.177 -0.957 -2.222", "H -2.684 -1.523 -0.858", "H -0.402 2.204 2.397", "H 0.711 2.814 1.474", "H -0.944 -1.758 -2.247", "H 0.413 -1.000 -2.495"], "saddle 3": ["O -0.386 0.736 -2.326", "Ga 0.201 1.587 -0.747", "O 1.815 0.702 -0.260", "O 0.522 3.397 -1.009", "N -1.041 1.212 0.645", "Ga -0.856 -1.443 1.603", "O 0.659 -1.586 0.301", "O 0.256 -0.150 2.677", "F -1.986 -1.948 0.200", "F -0.470 -3.031 2.450", "F -2.300 -0.889 2.635", "O 2.831 0.130 2.145", "O 0.148 -1.895 -2.290", "O -2.892 -0.350 -1.816", "H 1.195 -0.747 0.142", "H 2.439 0.630 -0.998", "H 1.316 3.543 -1.545", "H -1.261 2.046 1.196", "H -1.936 0.909 0.254", "H 0.372 -1.847 -0.622", "H -0.079 0.634 2.171", "H -0.185 1.241 -3.128", "H 1.253 -0.138 2.542", "H 3.185 0.895 2.624", "H 2.591 0.466 1.240", "H -0.047 -0.923 -2.397", "H -0.678 -2.343 -2.529", "H -2.056 0.099 -2.079", "H -2.611 -0.937 -1.083"], "the products' complex": ["O 0.750 2.371 0.946", "Ga 0.123 2.554 -0.805", "O 1.360 1.777 -1.932", "O -0.396 4.253 -1.299", "N -1.564 1.500 -0.910", "Ga 1.022 -1.338 -0.030", "O 0.866 -0.142 1.647", "O -0.832 -1.139 -0.249", "F 1.537 -2.764 1.037", "F 2.467 -0.255 -0.466", "F 1.203 -2.273 -1.676", "O -0.194 -3.414 3.015", "O -1.639 -1.107 2.362", "O 0.386 -0.324 -3.472", "H 0.822 0.842 1.407", "H 1.892 1.127 -1.428", "H 0.355 4.863 -1.337", "H -1.968 1.515 -1.851", "H -2.281 1.851 -0.267", "H 0.012 -0.348 2.098", "H -1.362 0.505 -0.662", "H -1.143 -1.703 -0.972", "H 0.237 2.895 1.579", "H -0.614 -4.256 2.786", "H 0.458 -3.251 2.296", "H -1.582 -1.182 1.379", "H -1.258 -1.958 2.676", "H 0.663 -1.072 -2.903", "H 0.680 0.473 -2.968"], "saddle 4": ["O 0.918 -1.042 -1.372", "Ga 1.796 -0.423 0.236", "O 3.054 -1.753 0.404", "O 0.476 -0.663 1.628", "N 2.031 1.433 0.185", "Ga -0.466 2.849 0.431", "O -1.006 1.399 1.455", "O -0.147 2.724 -1.389", "F -1.981 3.922 0.397", "F 0.658 3.879 1.443", "F -1.224 -2.429 1.153", "O -1.181 0.296 -2.047", "O -0.069 -3.417 -0.925", "O -2.646 -0.477 0.156", "H 0.100 -0.497 -1.661", "H 3.700 -1.551 1.097", "H -0.185 -1.429 1.470", "H 2.731 1.730 -0.498", "H 2.342 1.799 1.088", "H -0.100 0.192 1.637", "H -1.743 0.917 1.023", "H 0.761 2.387 -1.459", "H 0.594 -1.996 -1.271", "H -0.897 1.227 -1.851", "H -1.795 0.050 -1.315", "H 0.605 -4.053 -0.639", "H -0.540 -3.129 -0.088", "H -2.190 -1.278 0.537", "H -3.595 -0.666 0.174"]}, "run_times": ["search by a learned potential (OrbMol-v2) plus a model of solvation (29 atoms): 719 s on 32 vCPUs (Intel Xeon).", "convergence of saddles, with the descents to their ends, by B3LYP-D4 in C-PCM water, in PySCF, 5 runs (29 atoms): 650 to 1,130 s each on 16 vCPUs (AMD EPYC, Intel Xeon).", "relaxation of the lowest candidates by B3LYP-D4 in C-PCM water, in PySCF, 5 runs (29 atoms): 130 to 698 s each on 16 vCPUs (AMD EPYC).", "search by a learned potential (OrbMol-v2) plus a model of solvation, 10 runs (11 to 29 atoms): 32 to 1,282 s each on 16 vCPUs (AMD EPYC, Intel Xeon).", "vibrations by B3LYP-D4 in C-PCM water, in PySCF, 8 runs (29 atoms): 719 to 1,076 s each on 32 vCPUs (AMD EPYC, Intel Xeon).", "def2-TZVPD single points in PySCF, in four functionals in SMD water, and in ωB97M-V also in C-PCM and a vacuum, 10 runs (29 atoms): 784 to 1,109 s each on 8 vCPUs (AMD EPYC, Intel Xeon).", "relaxation of the lowest candidates by B3LYP-D4 in C-PCM water, in PySCF (17 atoms): 261 s on 8 vCPUs (Intel Xeon).", "vibrations by B3LYP-D4 in C-PCM water, in PySCF (17 atoms): 430 s on 16 vCPUs (AMD EPYC).", "relaxation of the lowest candidates by B3LYP-D4 in C-PCM water, in PySCF, 8 runs (2 to 12 atoms): 12 to 157 s each on 4 vCPUs (AMD EPYC, Intel Xeon).", "vibrations by B3LYP-D4 in C-PCM water, in PySCF, 6 runs (2 to 12 atoms): 7 to 189 s each on 4 vCPUs (AMD EPYC, Intel Xeon).", "def2-TZVPD single points in PySCF, in four functionals in SMD water, and in ωB97M-V also in C-PCM and a vacuum, 6 runs (2 to 17 atoms): 11 to 381 s each on 4 vCPUs (AMD EPYC, Intel Xeon).", "search by a learned potential (OrbMol-v2) plus a model of solvation, 2 runs (2 to 8 atoms): 11 to 167 s each on 4 vCPUs (AMD EPYC)."]}